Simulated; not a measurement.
{"formula": "La3Nb2N6", "space_group": "I4/mmm", "property": "shifts of the vibrations at Γ with pressure", "method": {"name": "harmonic modes at Γ, from force constants by perturbation theory in r²SCAN, in cells with 2% less and more volume, with the shape and atoms relaxed", "program": "The DFT code, with our own scripts for the modes and their slopes", "known_error": "In our only test on a metal, Sb, the slope was nearly twice the measured one, while in 14 insulators without moments, half of 62 measured slopes, all under 10 cm⁻¹ per GPa, were met within 0.4."}, "notes": ["A Grüneisen parameter is −d ln ν/d ln V, and a slope is that times the frequency over the bulk modulus, both at zero pressure and 0 K.", "In our tests, two codes' Grüneisen parameters differed by up to 0.15 for lines above 170 cm⁻¹, and mostly by up to 0.4 for those from 90 to 150, and none under 90 was compared. For a line near 90 cm⁻¹ that pressure softens fast, they were −5.9 and −4.4.", "In our tests on 20 non-magnetic metals in r²SCAN, 1.5 times the k-points along each axis changed the highest line's Grüneisen parameter by 3% or less in 18, and by 10 and 14% in the other two.", "The k-points can move a metal's low modes far: in our tests a denser mesh raised one by half in one metal, and made a large imaginary one real in another."], "caution": "Some of these results are doubtful; see the notes after them.", "values": {"highest_mode_slope_cm-1_per_GPa": 2.4, "highest_mode_gruneisen_parameter": 0.54, "least_gruneisen_parameter_of_modes_from_50_cm-1": 0.29, "modes": [{"frequency_cm-1": 73, "symmetry": "Eg", "allowed_in": "Raman", "gruneisen_parameter": 3.5, "slope_cm-1_per_GPa": 1.5, "kinetic_energy_and_motion": "La 87%"}, {"frequency_cm-1": 93, "symmetry": "Eu", "allowed_in": "infrared", "gruneisen_parameter": 2.9, "slope_cm-1_per_GPa": 1.6, "kinetic_energy_and_motion": "La 88%"}, {"frequency_cm-1": 132, "symmetry": "Eg", "allowed_in": "Raman", "gruneisen_parameter": 2.4, "slope_cm-1_per_GPa": 1.9, "kinetic_energy_and_motion": "Nb 49%, N 47%"}, {"frequency_cm-1": 147, "symmetry": "Eu", "allowed_in": "infrared", "gruneisen_parameter": 2.4, "slope_cm-1_per_GPa": 2.1, "kinetic_energy_and_motion": "La 42%, N 41%, Nb 17%"}, {"frequency_cm-1": 149, "symmetry": "A1g", "allowed_in": "Raman", "gruneisen_parameter": 2.1, "slope_cm-1_per_GPa": 1.9, "kinetic_energy_and_motion": "La 98%"}, {"frequency_cm-1": 151, "symmetry": "A2u", "allowed_in": "infrared", "gruneisen_parameter": 3.1, "slope_cm-1_per_GPa": 2.9, "kinetic_energy_and_motion": "La 53%, Nb 29%, N 18%"}, {"frequency_cm-1": 162, "symmetry": "A2u", "allowed_in": "infrared", "gruneisen_parameter": 2.8, "slope_cm-1_per_GPa": 2.7, "kinetic_energy_and_motion": "La 85%"}, {"frequency_cm-1": 181, "symmetry": "A1g", "allowed_in": "Raman", "gruneisen_parameter": 1.78, "slope_cm-1_per_GPa": 2.0, "kinetic_energy_and_motion": "Nb 82%, N 17%"}, {"frequency_cm-1": 242, "symmetry": "Eu", "allowed_in": "infrared", "gruneisen_parameter": 0.43, "slope_cm-1_per_GPa": 0.6, "kinetic_energy_and_motion": "N 57%, Nb 35%"}, {"frequency_cm-1": 272, "symmetry": "Eg", "allowed_in": "Raman", "gruneisen_parameter": 0.29, "slope_cm-1_per_GPa": 0.5, "kinetic_energy_and_motion": "N 61%, Nb 31%"}, {"frequency_cm-1": 291, "symmetry": "Eu", "allowed_in": "infrared", "gruneisen_parameter": 2.22, "slope_cm-1_per_GPa": 3.9, "kinetic_energy_and_motion": "N 80%, Nb 18%"}, {"frequency_cm-1": 308, "symmetry": "B2u", "allowed_in": "neither Raman nor infrared", "gruneisen_parameter": 1.54, "slope_cm-1_per_GPa": 2.9, "kinetic_energy_and_motion": "N 100%"}, {"frequency_cm-1": 319, "symmetry": "Eg", "allowed_in": "Raman", "gruneisen_parameter": 2.09, "slope_cm-1_per_GPa": 4.0, "kinetic_energy_and_motion": "N 91%"}, {"frequency_cm-1": 353, "symmetry": "B1g", "allowed_in": "Raman", "gruneisen_parameter": 1.41, "slope_cm-1_per_GPa": 3.0, "kinetic_energy_and_motion": "N 100%"}, {"frequency_cm-1": 419, "symmetry": "A2u", "allowed_in": "infrared", "gruneisen_parameter": 0.71, "slope_cm-1_per_GPa": 1.8, "kinetic_energy_and_motion": "N 71%, Nb 29%"}, {"frequency_cm-1": 457, "symmetry": "A1g", "allowed_in": "Raman", "gruneisen_parameter": 0.88, "slope_cm-1_per_GPa": 2.5, "kinetic_energy_and_motion": "N 91%"}, {"frequency_cm-1": 579, "symmetry": "Eu", "allowed_in": "infrared", "gruneisen_parameter": 1.59, "slope_cm-1_per_GPa": 5.6, "kinetic_energy_and_motion": "N 99%; stretches Nb–N"}, {"frequency_cm-1": 579, "symmetry": "Eg", "allowed_in": "Raman", "gruneisen_parameter": 1.58, "slope_cm-1_per_GPa": 5.6, "kinetic_energy_and_motion": "N 99%; stretches Nb–N"}, {"frequency_cm-1": 651, "symmetry": "A2u", "allowed_in": "infrared", "gruneisen_parameter": 1.0, "slope_cm-1_per_GPa": 4.0, "kinetic_energy_and_motion": "N 94%; stretches Nb–N"}, {"frequency_cm-1": 715, "symmetry": "A1g", "allowed_in": "Raman", "gruneisen_parameter": 0.54, "slope_cm-1_per_GPa": 2.4, "kinetic_energy_and_motion": "N 93%; stretches Nb–N"}], "bulk_modulus_GPa": 165, "percent_change_of_axes_for_1_percent_of_volume": {"a": 0.3, "c": 0.4}}, "structure": {"cell": {"a": 4.077, "c": 20.146}, "sites": [["La", "2a", 0, 0, 0], ["La", "4e", 0, 0, 0.1798], ["Nb", "4e", 0, 0, 0.3982], ["N", "4e", 0, 0, 0.3019], ["N", "8g", 0, 0.5, 0.0853]], "relaxed_in": "r²SCAN", "starting_structure": "a measured one from the Crystallography Open Database"}, "ground_state": {"method": "r²SCAN", "program": "dft", "energy_above_hull_meV_per_atom": 0, "magnetic_order": "none"}, "notes_on_the_results": {"notes": ["If it's really a metal, free electrons largely hide the infrared lines.", "A separate calculation of its harmonic spectrum, by frozen waves, found no imaginary mode at its own wavevectors."]}, "run_times": {"this_property": ["r²SCAN relaxation in a fixed cell, 5 runs (11 atoms, 576 k-points): from 10 s (2 steps) to 16 s (6 steps) on 16 vCPUs (AMD EPYC), summing to 66 s.", "r²SCAN DFPT Γ-point phonons with their ground state, 3 runs (11 atoms, 576 k-points): 19 to 20 min each on 16 vCPUs (AMD EPYC), summing to 58 min.", "Together these used 16 vCPU-hours."]}}